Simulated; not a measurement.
{"material": "amorphous Nb₀.₆La₀.₄O₂.₁ on GaN", "family": "amorphous insulators on GaN and silicon carbide", "design": {"channel": "GaN", "host": "Nb", "guest": "La", "share": 0.4, "nitrogen": 0}, "what": "one periodic stack of amorphous Nb₀.₆La₀.₄O₂.₁ and GaN(0001), with two interfaces", "formula": "Ga120La13Nb19H18N120O76", "method": "Quenched from the melt with the learned potential PET-MAD, and partly relaxed in r²SCAN with the channel's inner planes held. The barriers use this stack's line-up, HSE06 edges for the channel, and dielectric-dependent PBE0 edges for the vibrating glass. The channel is two mirrored halves, whose backs are capped with hydrogen and face each other across a gap.", "check_against_measurements": {"summary": "Barriers for holes were compared with 18 photoemission values from three groups, mostly of simple oxides on GaN. A change of insulator within one group's values was 0.63 eV off, against 1.03 eV for predicting no change, but among the metal oxides alone it was hardly better than predicting no change. Barriers for electrons failed the same check (1.6 eV off, no better than no change), and oxynitrides, the interface's own dipole and the other properties are unchecked.", "properties": {"barrier for holes": {"bar": "missed, with an error in a change of 0.63 eV, where 0.5 was allowed and predicting no change gives 1.03", "least_change_taken_as_resolved": "0.65 eV"}}, "failed": {"barrier for electrons": "an error in a change of 1.63 eV, against a bar of 0.50 and 1.60 for predicting no change"}}, "known_limit": "Against 12 measured cases on GaN and SiC, ten of this method's conduction edges were within about 0.8 eV, as often high as low. MgO's was about 3 eV too low, and that of an oxide of Al and Ti 1.5 eV too high. So a change in the barrier for electrons between insulators was no better than predicting none.", "caveats": ["By our own rule, a cell is partly crystallised if its cations' strongest Bragg peak is over half a perfect crystal's. Glassy ones have 0.15 to 0.4 of it, and some lie between.", "The hybrid's gaps of these glasses can miss those of real films by about 2 eV either way. Silica's is 9.9 eV against a measured 8.9 (Afanas'ev and Stesmans, 2000), and MgO's barriers on GaN are 2.3 eV for holes and 0.1 for electrons, against a measured 1.2 and 2.8 (Supardan and colleagues, 2019)."], "quench_ps": 13.8, "partly_crystallised": false, "strongest_bragg_peak_of_the_cations": 0.205, "barriers_ev": {"electrons": 1.252, "holes": 0.78}, "r2scan_gap_at_one_k_point_ev": 2.28, "largest_force_left_ev_angstrom": 0.103, "structure_from_learned_potential": {"lattice_angstrom": [[9.567, 5.524, 0.0], [-9.567, 5.524, 0.0], [0.0, 0.0, 47.167]], "sites_fractional": [["Ga", 0.9951, 0.5013, 0.5929], ["Ga", 0.1666, 0.834, 0.5959], ["Ga", 0.997, 0.9944, 0.5942], ["Ga", 0.1419, 0.3163, 0.5951], ["Ga", 0.3322, 0.6632, 0.5947], ["Ga", 0.3356, 0.1694, 0.5953], ["Ga", 0.4971, 0.4973, 0.5944], ["Ga", 0.6643, 0.836, 0.5948], ["Ga", 0.5005, 0.0015, 0.5936], ["Ga", 0.6672, 0.3346, 0.5953], ["Ga", 0.8277, 0.6636, 0.5937], ["Ga", 0.8514, 0.1736, 0.5935], ["N", 0.1668, 0.6679, 0.5824], ["N", 0.3321, 0.0011, 0.5819], ["N", 0.1653, 0.1625, 0.5822], ["N", 0.3223, 0.4886, 0.5835], ["N", 0.4968, 0.8322, 0.5804], ["N", 0.5008, 0.3323, 0.5806], ["N", 0.6625, 0.668, 0.5817], ["N", 0.8327, 0.998, 0.5806], ["N", 0.6743, 0.1683, 0.5833], ["N", 0.8282, 0.4999, 0.5802], ["N", 0.9986, 0.8284, 0.5807], ["N", 0.0001, 0.3431, 0.5778], ["Ga", 0.1669, 0.6671, 0.5402], ["Ga", 0.3326, 0.0001, 0.5401], ["Ga", 0.1669, 0.1663, 0.5401], ["Ga", 0.3314, 0.4981, 0.5406], ["Ga", 0.4999, 0.8332, 0.5395], ["Ga", 0.5003, 0.3331, 0.5397], ["Ga", 0.6664, 0.6672, 0.5399], ["Ga", 0.8331, 0.9993, 0.5395], ["Ga", 0.6684, 0.1675, 0.5404], ["Ga", 0.8324, 0.4998, 0.5393], ["Ga", 0.0001, 0.8325, 0.5397], ["Ga", 0.0003, 0.3346, 0.538], ["N", 0.0, 0.5, 0.5262], ["N", 0.1667, 0.8333, 0.5262], ["N", 0.0, 0.0, 0.5262], ["N", 0.1667, 0.3333, 0.5262], ["N", 0.3333, 0.6667, 0.5262], ["N", 0.3333, 0.1667, 0.5262], ["N", 0.5, 0.5, 0.5262], ["N", 0.6667, 0.8333, 0.5262], ["N", 0.5, 0.0, 0.5262], ["N", 0.6667, 0.3333, 0.5262], ["N", 0.8333, 0.6667, 0.5262], ["N", 0.8333, 0.1667, 0.5262], ["Ga", 0.0, 0.5, 0.4847], ["Ga", 0.1667, 0.8333, 0.4847], ["Ga", 0.0, 0.0, 0.4847], ["Ga", 0.1667, 0.3333, 0.4847], ["Ga", 0.3333, 0.6667, 0.4847], ["Ga", 0.3333, 0.1667, 0.4847], ["Ga", 0.5, 0.5, 0.4847], ["Ga", 0.6667, 0.8333, 0.4847], ["Ga", 0.5, 0.0, 0.4847], ["Ga", 0.6667, 0.3333, 0.4847], ["Ga", 0.8333, 0.6667, 0.4847], ["Ga", 0.8333, 0.1667, 0.4847], ["N", 0.1667, 0.6667, 0.4712], ["N", 0.3333, 1.0, 0.4712], ["N", 0.1667, 0.1667, 0.4712], ["N", 0.3333, 0.5, 0.4712], ["N", 0.5, 0.8333, 0.4712], ["N", 0.5, 0.3333, 0.4712], ["N", 0.6667, 0.6667, 0.4712], ["N", 0.8333, 1.0, 0.4712], ["N", 0.6667, 0.1667, 0.4712], ["N", 0.8333, 0.5, 0.4712], ["N", 0.0, 0.8333, 0.4712], ["N", 1.0, 0.3333, 0.4712], ["Ga", 0.1667, 0.6667, 0.4297], ["Ga", 0.3333, 1.0, 0.4297], ["Ga", 0.1667, 0.1667, 0.4297], ["Ga", 0.3333, 0.5, 0.4297], ["Ga", 0.5, 0.8333, 0.4297], ["Ga", 0.5, 0.3333, 0.4297], ["Ga", 0.6667, 0.6667, 0.4297], ["Ga", 0.8333, 1.0, 0.4297], ["Ga", 0.6667, 0.1667, 0.4297], ["Ga", 0.8333, 0.5, 0.4297], ["Ga", 0.0, 0.8333, 0.4297], ["Ga", 1.0, 0.3333, 0.4297], ["N", 0.0, 0.5, 0.4161], ["N", 0.1667, 0.8333, 0.4161], ["N", 0.0, 0.0, 0.4161], ["N", 0.1667, 0.3333, 0.4161], ["N", 0.3333, 0.6667, 0.4161], ["N", 0.3333, 0.1667, 0.4161], ["N", 0.5, 0.5, 0.4161], ["N", 0.6667, 0.8333, 0.4161], ["N", 0.5, 0.0, 0.4161], ["N", 0.6667, 0.3333, 0.4161], ["N", 0.8333, 0.6667, 0.4161], ["N", 0.8333, 0.1667, 0.4161], ["Ga", 0.0, 0.5, 0.3746], ["Ga", 0.1667, 0.8333, 0.3746], ["Ga", 0.0, 0.0, 0.3746], ["Ga", 0.1667, 0.3333, 0.3746], ["Ga", 0.3333, 0.6667, 0.3746], ["Ga", 0.3333, 0.1667, 0.3746], ["Ga", 0.5, 0.5, 0.3746], ["Ga", 0.6667, 0.8333, 0.3746], ["Ga", 0.5, 0.0, 0.3746], ["Ga", 0.6667, 0.3333, 0.3746], ["Ga", 0.8333, 0.6667, 0.3746], ["Ga", 0.8333, 0.1667, 0.3746], ["N", 0.1667, 0.6667, 0.361], ["N", 0.3333, 1.0, 0.361], ["N", 0.1667, 0.1667, 0.361], ["N", 0.3333, 0.5, 0.361], ["N", 0.5, 0.8333, 0.361], ["N", 0.5, 0.3333, 0.361], ["N", 0.6667, 0.6667, 0.361], ["N", 0.8333, 1.0, 0.361], ["N", 0.6667, 0.1667, 0.361], ["N", 0.8333, 0.5, 0.361], ["N", 0.0, 0.8333, 0.361], ["N", 1.0, 0.3333, 0.361], ["H", 0.3333, 1.0, 0.3394], ["H", 0.1667, 0.1667, 0.3394], ["H", 0.3333, 0.5, 0.3394], ["H", 0.5, 0.8333, 0.3394], ["H", 0.6667, 0.6667, 0.3394], ["H", 0.6667, 0.1667, 0.3394], ["H", 0.8333, 0.5, 0.3394], ["H", 0.0, 0.8333, 0.3394], ["H", 1.0, 0.3333, 0.3394], ["Ga", 0.9973, 0.5036, 0.0019], ["Ga", 0.1656, 0.8361, 0.0025], ["Ga", 0.0001, 0.0071, 0.0002], ["Ga", 0.1659, 0.3335, 0.0026], ["Ga", 0.3329, 0.6676, 0.003], ["Ga", 0.3316, 0.1687, 0.9966], ["Ga", 0.4977, 0.5005, 0.9973], ["Ga", 0.6656, 0.8331, 0.0075], ["Ga", 0.4982, 0.0039, 0.0001], ["Ga", 0.6643, 0.3415, 0.9979], ["Ga", 0.839, 0.6746, 0.9992], ["Ga", 0.825, 0.1656, 0.0015], ["N", 0.1654, 0.6681, 0.0146], ["N", 0.3327, 0.0032, 0.0137], ["N", 0.1684, 0.1693, 0.0139], ["N", 0.3337, 0.5015, 0.0139], ["N", 0.5005, 0.8377, 0.0145], ["N", 0.4958, 0.3358, 0.0127], ["N", 0.6662, 0.6659, 0.0132], ["N", 0.8301, 0.0022, 0.0145], ["N", 0.662, 0.1715, 0.0131], ["N", 0.8318, 0.505, 0.0135], ["N", 0.0014, 0.8402, 0.0143], ["N", 0.9958, 0.3327, 0.0141], ["Ga", 0.166, 0.6667, 0.0559], ["Ga", 0.3335, 0.0017, 0.0549], ["Ga", 0.1682, 0.1667, 0.055], ["Ga", 0.3343, 0.4997, 0.0553], ["Ga", 0.4991, 0.8346, 0.0563], ["Ga", 0.4989, 0.333, 0.0539], ["Ga", 0.6664, 0.6639, 0.0554], ["Ga", 0.835, 0.0018, 0.0562], ["Ga", 0.6657, 0.168, 0.0548], ["Ga", 0.8322, 0.5, 0.0549], ["Ga", 0.9999, 0.834, 0.0553], ["Ga", 0.9997, 0.3334, 0.0555], ["N", 0.0, 0.5, 0.0686], ["N", 0.1667, 0.8333, 0.0686], ["N", 0.0, 0.0, 0.0686], ["N", 0.1667, 0.3333, 0.0686], ["N", 0.3333, 0.6667, 0.0686], ["N", 0.3333, 0.1667, 0.0686], ["N", 0.5, 0.5, 0.0686], ["N", 0.6667, 0.8333, 0.0686], ["N", 0.5, 0.0, 0.0686], ["N", 0.6667, 0.3333, 0.0686], ["N", 0.8333, 0.6667, 0.0686], ["N", 0.8333, 0.1667, 0.0686], ["Ga", 0.0, 0.5, 0.1101], ["Ga", 0.1667, 0.8333, 0.1101], ["Ga", 0.0, 0.0, 0.1101], ["Ga", 0.1667, 0.3333, 0.1101], ["Ga", 0.3333, 0.6667, 0.1101], ["Ga", 0.3333, 0.1667, 0.1101], ["Ga", 0.5, 0.5, 0.1101], ["Ga", 0.6667, 0.8333, 0.1101], ["Ga", 0.5, 0.0, 0.1101], ["Ga", 0.6667, 0.3333, 0.1101], ["Ga", 0.8333, 0.6667, 0.1101], ["Ga", 0.8333, 0.1667, 0.1101], ["N", 0.1667, 0.6667, 0.1237], ["N", 0.3333, 1.0, 0.1237], ["N", 0.1667, 0.1667, 0.1237], ["N", 0.3333, 0.5, 0.1237], ["N", 0.5, 0.8333, 0.1237], ["N", 0.5, 0.3333, 0.1237], ["N", 0.6667, 0.6667, 0.1237], ["N", 0.8333, 1.0, 0.1237], ["N", 0.6667, 0.1667, 0.1237], ["N", 0.8333, 0.5, 0.1237], ["N", 0.0, 0.8333, 0.1237], ["N", 1.0, 0.3333, 0.1237], ["Ga", 0.1667, 0.6667, 0.1652], ["Ga", 0.3333, 1.0, 0.1652], ["Ga", 0.1667, 0.1667, 0.1652], ["Ga", 0.3333, 0.5, 0.1652], ["Ga", 0.5, 0.8333, 0.1652], ["Ga", 0.5, 0.3333, 0.1652], ["Ga", 0.6667, 0.6667, 0.1652], ["Ga", 0.8333, 1.0, 0.1652], ["Ga", 0.6667, 0.1667, 0.1652], ["Ga", 0.8333, 0.5, 0.1652], ["Ga", 0.0, 0.8333, 0.1652], ["Ga", 1.0, 0.3333, 0.1652], ["N", 0.0, 0.5, 0.1788], ["N", 0.1667, 0.8333, 0.1788], ["N", 0.0, 0.0, 0.1788], ["N", 0.1667, 0.3333, 0.1788], ["N", 0.3333, 0.6667, 0.1788], ["N", 0.3333, 0.1667, 0.1788], ["N", 0.5, 0.5, 0.1788], ["N", 0.6667, 0.8333, 0.1788], ["N", 0.5, 0.0, 0.1788], ["N", 0.6667, 0.3333, 0.1788], ["N", 0.8333, 0.6667, 0.1788], ["N", 0.8333, 0.1667, 0.1788], ["Ga", 0.0, 0.5, 0.2203], ["Ga", 0.1667, 0.8333, 0.2203], ["Ga", 0.0, 0.0, 0.2203], ["Ga", 0.1667, 0.3333, 0.2203], ["Ga", 0.3333, 0.6667, 0.2203], ["Ga", 0.3333, 0.1667, 0.2203], ["Ga", 0.5, 0.5, 0.2203], ["Ga", 0.6667, 0.8333, 0.2203], ["Ga", 0.5, 0.0, 0.2203], ["Ga", 0.6667, 0.3333, 0.2203], ["Ga", 0.8333, 0.6667, 0.2203], ["Ga", 0.8333, 0.1667, 0.2203], ["N", 0.1667, 0.6667, 0.2338], ["N", 0.3333, 1.0, 0.2338], ["N", 0.1667, 0.1667, 0.2338], ["N", 0.3333, 0.5, 0.2338], ["N", 0.5, 0.8333, 0.2338], ["N", 0.5, 0.3333, 0.2338], ["N", 0.6667, 0.6667, 0.2338], ["N", 0.8333, 1.0, 0.2338], ["N", 0.6667, 0.1667, 0.2338], ["N", 0.8333, 0.5, 0.2338], ["N", 0.0, 0.8333, 0.2338], ["N", 1.0, 0.3333, 0.2338], ["H", 0.3333, 1.0, 0.2555], ["H", 0.1667, 0.1667, 0.2555], ["H", 0.3333, 0.5, 0.2555], ["H", 0.5, 0.8333, 0.2555], ["H", 0.6667, 0.6667, 0.2555], ["H", 0.6667, 0.1667, 0.2555], ["H", 0.8333, 0.5, 0.2555], ["H", 0.0, 0.8333, 0.2555], ["H", 1.0, 0.3333, 0.2555], ["O", 0.1703, 0.8218, 0.9624], ["O", 0.007, 0.1716, 0.7628], ["Nb", 0.6894, 0.8757, 0.8887], ["O", 0.4046, 0.9215, 0.7948], ["O", 0.7145, 0.9713, 0.74], ["O", 0.768, 0.2733, 0.7741], ["Nb", 0.0358, 0.2088, 0.8014], ["O", 0.4895, 0.9736, 0.8555], ["Nb", 0.9835, 0.3266, 0.9482], ["O", 0.148, 0.8303, 0.6359], ["O", 0.4841, 0.9914, 0.6331], ["O", 0.818, 0.056, 0.8811], ["O", 0.268, 0.3191, 0.7974], ["Nb", 0.8388, 0.443, 0.6615], ["O", 0.5015, 0.5788, 0.8978], ["O", 0.6628, 0.8704, 0.6332], ["O", 0.4019, 0.2018, 0.6919], ["O", 0.1907, 0.8153, 0.8598], ["O", 0.2605, 0.3877, 0.8664], ["O", 0.5273, 0.8646, 0.9053], ["O", 0.0274, 0.3511, 0.911], ["O", 0.5688, 0.583, 0.7778], ["O", 0.9913, 0.0258, 0.9627], ["Nb", 0.0573, 0.8988, 0.8062], ["La", 0.2227, 0.6502, 0.8152], ["O", 0.193, 0.5048, 0.7068], ["O", 0.967, 0.6272, 0.6788], ["O", 0.7824, 0.5553, 0.8553], ["O", 0.3301, 0.9483, 0.9113], ["O", 0.9743, 0.9413, 0.6323], ["Nb", 0.9786, 0.6703, 0.8651], ["O", 0.8245, 0.5596, 0.7951], ["O", 0.5209, 0.4891, 0.6327], ["La", 0.627, 0.1056, 0.8144], ["O", 0.0751, 0.0875, 0.8247], ["O", 0.4981, 0.5261, 0.9589], ["O", 0.3667, 0.6843, 0.6334], ["O", 0.8317, 0.65, 0.6338], ["O", 0.4128, 0.4423, 0.6812], ["La", 0.9708, 0.9629, 0.7334], ["O", 0.3645, 0.2018, 0.6343], ["O", 0.4081, 0.5898, 0.8188], ["O", 0.8636, 0.3164, 0.681], ["O", 0.3292, 0.1556, 0.9583], ["Nb", 0.3775, 0.4968, 0.7801], ["O", 0.8586, 0.1324, 0.8178], ["Nb", 0.3588, 0.8453, 0.8783], ["Nb", 0.4939, 0.3462, 0.6567], ["Nb", 0.8, 0.4493, 0.7648], ["O", 0.7425, 0.2665, 0.8551], ["O", 0.3412, 0.6771, 0.8621], ["O", 0.5015, 0.7032, 0.7199], ["O", 0.9517, 0.4655, 0.6309], ["O", 0.3889, 0.8754, 0.739], ["O", 0.1493, 0.8862, 0.7411], ["La", 0.1608, 0.6971, 0.7142], ["O", 0.8618, 0.7096, 0.9614], ["O", 0.9519, 0.8737, 0.6864], ["O", 0.4316, 0.141, 0.7512], ["O", 0.9582, 0.8076, 0.8399], ["La", 0.6988, 0.5693, 0.9289], ["O", 0.1512, 0.3432, 0.9629], ["O", 0.3493, 0.4072, 0.7413], ["O", 0.9672, 0.1233, 0.7051], ["O", 0.5458, 0.2541, 0.824], ["O", 0.3471, 0.6889, 0.9641], ["Nb", 0.4244, 0.5507, 0.8601], ["O", 0.6449, 0.94, 0.6827], ["La", 0.7078, 0.6645, 0.817], ["O", 0.6863, 0.3868, 0.9013], ["O", 0.6542, 0.39, 0.6851], ["La", 0.3244, 0.5206, 0.9297], ["La", 0.8781, 0.0478, 0.6606], ["O", 0.8204, 0.1749, 0.9617], ["Nb", 0.5552, 0.9004, 0.7189], ["O", 0.379, 0.8143, 0.6857], ["La", 0.9601, 0.2937, 0.8624], ["Nb", 0.6351, 0.3529, 0.862], ["Nb", 0.4875, 0.8494, 0.6521], ["La", 0.326, 0.216, 0.8355], ["O", 0.4537, 0.2292, 0.8777], ["O", 0.2824, 0.5899, 0.7708], ["O", 0.6465, 0.4094, 0.7412], ["Nb", 0.5412, 0.2438, 0.7172], ["O", 0.028, 0.5394, 0.8555], ["O", 0.6632, 0.3449, 0.635], ["O", 0.6564, 0.3633, 0.96], ["O", 0.9957, 0.4876, 0.9623], ["O", 0.2402, 0.0475, 0.7943], ["La", 0.0262, 0.9022, 0.9335], ["Nb", 0.363, 0.516, 0.7107], ["O", 0.48, 0.984, 0.9608], ["O", 0.96, 0.6911, 0.9026], ["Nb", 0.3196, 0.8256, 0.9429], ["O", 0.5248, 0.4624, 0.8452], ["O", 0.1205, 0.7785, 0.7948], ["Nb", 0.9818, 0.7922, 0.6536], ["O", 0.6369, 0.7665, 0.8553], ["O", 0.6171, 0.1281, 0.715], ["O", 0.9135, 0.8667, 0.7826], ["O", 0.2582, 0.6893, 0.914], ["La", 0.8842, 0.2419, 0.7285], ["O", 0.9551, 0.5066, 0.7415], ["Nb", 0.3134, 0.963, 0.766], ["O", 0.9895, 0.2073, 0.6231], ["O", 0.0806, 0.3849, 0.8157], ["O", 0.7864, 0.818, 0.9122], ["La", 0.5046, 0.1871, 0.929]]}, "structure_after_r2scan": {"lattice_angstrom": [[9.567, 5.524, 0.0], [-9.567, 5.524, 0.0], [0.0, 0.0, 47.167]], "sites_fractional": [["Ga", 0.9958, 0.4988, 0.5931], ["Ga", 0.1675, 0.8318, 0.5957], ["Ga", 0.9984, 0.9932, 0.5946], ["Ga", 0.144, 0.3155, 0.5952], ["Ga", 0.3343, 0.6624, 0.5948], ["Ga", 0.3375, 0.1679, 0.5954], ["Ga", 0.499, 0.4953, 0.5951], ["Ga", 0.6662, 0.8351, 0.5946], ["Ga", 0.5018, 0.9999, 0.5939], ["Ga", 0.669, 0.3332, 0.5953], ["Ga", 0.8291, 0.6625, 0.5939], ["Ga", 0.8521, 0.1719, 0.5935], ["N", 0.1679, 0.6657, 0.5823], ["N", 0.3335, 0.9994, 0.5819], ["N", 0.167, 0.1613, 0.5822], ["N", 0.3247, 0.4877, 0.5836], ["N", 0.4984, 0.8314, 0.5803], ["N", 0.5026, 0.3311, 0.5805], ["N", 0.6634, 0.6662, 0.5817], ["N", 0.8349, 0.997, 0.5804], ["N", 0.675, 0.1666, 0.583], ["N", 0.8297, 0.4988, 0.5801], ["N", 0.9998, 0.8273, 0.5807], ["N", 0.0015, 0.3412, 0.5777], ["Ga", 0.167, 0.6668, 0.5403], ["Ga", 0.3328, 0.9999, 0.5402], ["Ga", 0.167, 0.166, 0.5403], ["Ga", 0.3316, 0.4977, 0.5409], ["Ga", 0.5001, 0.8332, 0.5396], ["Ga", 0.5005, 0.3331, 0.5398], ["Ga", 0.6664, 0.6669, 0.5401], ["Ga", 0.8334, 0.9993, 0.5395], ["Ga", 0.6684, 0.1673, 0.5405], ["Ga", 0.8325, 0.4997, 0.5394], ["Ga", 0.0001, 0.8324, 0.5398], ["Ga", 0.0006, 0.3346, 0.5381], ["N", 0.0, 0.5, 0.5262], ["N", 0.1667, 0.8333, 0.5262], ["N", 0.0, 0.0, 0.5262], ["N", 0.1667, 0.3333, 0.5262], ["N", 0.3333, 0.6667, 0.5262], ["N", 0.3333, 0.1667, 0.5262], ["N", 0.5, 0.5, 0.5262], ["N", 0.6667, 0.8333, 0.5262], ["N", 0.5, 0.0, 0.5262], ["N", 0.6667, 0.3333, 0.5262], ["N", 0.8333, 0.6667, 0.5262], ["N", 0.8333, 0.1667, 0.5262], ["Ga", 0.0, 0.5, 0.4847], ["Ga", 0.1667, 0.8333, 0.4847], ["Ga", 0.0, 0.0, 0.4847], ["Ga", 0.1667, 0.3333, 0.4847], ["Ga", 0.3333, 0.6667, 0.4847], ["Ga", 0.3333, 0.1667, 0.4847], ["Ga", 0.5, 0.5, 0.4847], ["Ga", 0.6667, 0.8333, 0.4847], ["Ga", 0.5, 0.0, 0.4847], ["Ga", 0.6667, 0.3333, 0.4847], ["Ga", 0.8333, 0.6667, 0.4847], ["Ga", 0.8333, 0.1667, 0.4847], ["N", 0.1667, 0.6667, 0.4712], ["N", 0.3333, 1.0, 0.4712], ["N", 0.1667, 0.1667, 0.4712], ["N", 0.3333, 0.5, 0.4712], ["N", 0.5, 0.8333, 0.4712], ["N", 0.5, 0.3333, 0.4712], ["N", 0.6667, 0.6667, 0.4712], ["N", 0.8333, 1.0, 0.4712], ["N", 0.6667, 0.1667, 0.4712], ["N", 0.8333, 0.5, 0.4712], ["N", 0.0, 0.8333, 0.4712], ["N", 1.0, 0.3333, 0.4712], ["Ga", 0.1667, 0.6667, 0.4297], ["Ga", 0.3333, 1.0, 0.4297], ["Ga", 0.1667, 0.1667, 0.4297], ["Ga", 0.3333, 0.5, 0.4297], ["Ga", 0.5, 0.8333, 0.4297], ["Ga", 0.5, 0.3333, 0.4297], ["Ga", 0.6667, 0.6667, 0.4297], ["Ga", 0.8333, 1.0, 0.4297], ["Ga", 0.6667, 0.1667, 0.4297], ["Ga", 0.8333, 0.5, 0.4297], ["Ga", 0.0, 0.8333, 0.4297], ["Ga", 1.0, 0.3333, 0.4297], ["N", 0.0, 0.5, 0.4161], ["N", 0.1667, 0.8333, 0.4161], ["N", 0.0, 0.0, 0.4161], ["N", 0.1667, 0.3333, 0.4161], ["N", 0.3333, 0.6667, 0.4161], ["N", 0.3333, 0.1667, 0.4161], ["N", 0.5, 0.5, 0.4161], ["N", 0.6667, 0.8333, 0.4161], ["N", 0.5, 0.0, 0.4161], ["N", 0.6667, 0.3333, 0.4161], ["N", 0.8333, 0.6667, 0.4161], ["N", 0.8333, 0.1667, 0.4161], ["Ga", 0.0, 0.5, 0.3746], ["Ga", 0.1667, 0.8333, 0.3746], ["Ga", 0.0, 0.0, 0.3746], ["Ga", 0.1667, 0.3333, 0.3746], ["Ga", 0.3333, 0.6667, 0.3746], ["Ga", 0.3333, 0.1667, 0.3746], ["Ga", 0.5, 0.5, 0.3746], ["Ga", 0.6667, 0.8333, 0.3746], ["Ga", 0.5, 0.0, 0.3746], ["Ga", 0.6667, 0.3333, 0.3746], ["Ga", 0.8333, 0.6667, 0.3746], ["Ga", 0.8333, 0.1667, 0.3746], ["N", 0.1667, 0.6667, 0.361], ["N", 0.3333, 1.0, 0.361], ["N", 0.1667, 0.1667, 0.361], ["N", 0.3333, 0.5, 0.361], ["N", 0.5, 0.8333, 0.361], ["N", 0.5, 0.3333, 0.361], ["N", 0.6667, 0.6667, 0.361], ["N", 0.8333, 1.0, 0.361], ["N", 0.6667, 0.1667, 0.361], ["N", 0.8333, 0.5, 0.361], ["N", 0.0, 0.8333, 0.361], ["N", 1.0, 0.3333, 0.361], ["H", 0.3333, 1.0, 0.3394], ["H", 0.1667, 0.1667, 0.3394], ["H", 0.3333, 0.5, 0.3394], ["H", 0.5, 0.8333, 0.3394], ["H", 0.6667, 0.6667, 0.3394], ["H", 0.6667, 0.1667, 0.3394], ["H", 0.8333, 0.5, 0.3394], ["H", 0.0, 0.8333, 0.3394], ["H", 1.0, 0.3333, 0.3394], ["Ga", 0.9986, 0.5032, 0.0014], ["Ga", 0.1678, 0.835, 0.0019], ["Ga", 0.0024, 0.0062, 0.9997], ["Ga", 0.1686, 0.3335, 0.0024], ["Ga", 0.3344, 0.6663, 0.0026], ["Ga", 0.3339, 0.1676, 0.9961], ["Ga", 0.4999, 0.4996, 0.9971], ["Ga", 0.6672, 0.8331, 0.0068], ["Ga", 0.4993, 0.0021, 0.9999], ["Ga", 0.6658, 0.3402, 0.9979], ["Ga", 0.8409, 0.6738, 0.9992], ["Ga", 0.827, 0.1653, 0.0009], ["N", 0.1671, 0.6671, 0.0145], ["N", 0.3344, 0.0021, 0.0136], ["N", 0.1707, 0.169, 0.0138], ["N", 0.3362, 0.5012, 0.014], ["N", 0.5016, 0.8365, 0.0145], ["N", 0.4975, 0.3349, 0.0127], ["N", 0.6681, 0.6662, 0.013], ["N", 0.8323, 0.0021, 0.0142], ["N", 0.6636, 0.1701, 0.013], ["N", 0.8334, 0.5042, 0.0136], ["N", 0.0039, 0.8398, 0.0142], ["N", 0.9978, 0.3327, 0.0139], ["Ga", 0.1661, 0.6667, 0.0556], ["Ga", 0.3336, 0.0016, 0.0546], ["Ga", 0.1686, 0.1667, 0.0547], ["Ga", 0.3345, 0.4996, 0.0552], ["Ga", 0.4993, 0.8346, 0.0561], ["Ga", 0.4989, 0.3328, 0.0537], ["Ga", 0.6665, 0.6639, 0.0551], ["Ga", 0.8351, 0.0018, 0.0558], ["Ga", 0.6657, 0.1678, 0.0545], ["Ga", 0.8324, 0.5, 0.0547], ["Ga", 0.0004, 0.8341, 0.0551], ["Ga", 0.9998, 0.3334, 0.0552], ["N", 0.0, 0.5, 0.0686], ["N", 0.1667, 0.8333, 0.0686], ["N", 0.0, 0.0, 0.0686], ["N", 0.1667, 0.3333, 0.0686], ["N", 0.3333, 0.6667, 0.0686], ["N", 0.3333, 0.1667, 0.0686], ["N", 0.5, 0.5, 0.0686], ["N", 0.6667, 0.8333, 0.0686], ["N", 0.5, 0.0, 0.0686], ["N", 0.6667, 0.3333, 0.0686], ["N", 0.8333, 0.6667, 0.0686], ["N", 0.8333, 0.1667, 0.0686], ["Ga", 0.0, 0.5, 0.1101], ["Ga", 0.1667, 0.8333, 0.1101], ["Ga", 0.0, 0.0, 0.1101], ["Ga", 0.1667, 0.3333, 0.1101], ["Ga", 0.3333, 0.6667, 0.1101], ["Ga", 0.3333, 0.1667, 0.1101], ["Ga", 0.5, 0.5, 0.1101], ["Ga", 0.6667, 0.8333, 0.1101], ["Ga", 0.5, 0.0, 0.1101], ["Ga", 0.6667, 0.3333, 0.1101], ["Ga", 0.8333, 0.6667, 0.1101], ["Ga", 0.8333, 0.1667, 0.1101], ["N", 0.1667, 0.6667, 0.1237], ["N", 0.3333, 1.0, 0.1237], ["N", 0.1667, 0.1667, 0.1237], ["N", 0.3333, 0.5, 0.1237], ["N", 0.5, 0.8333, 0.1237], ["N", 0.5, 0.3333, 0.1237], ["N", 0.6667, 0.6667, 0.1237], ["N", 0.8333, 1.0, 0.1237], ["N", 0.6667, 0.1667, 0.1237], ["N", 0.8333, 0.5, 0.1237], ["N", 0.0, 0.8333, 0.1237], ["N", 1.0, 0.3333, 0.1237], ["Ga", 0.1667, 0.6667, 0.1652], ["Ga", 0.3333, 1.0, 0.1652], ["Ga", 0.1667, 0.1667, 0.1652], ["Ga", 0.3333, 0.5, 0.1652], ["Ga", 0.5, 0.8333, 0.1652], ["Ga", 0.5, 0.3333, 0.1652], ["Ga", 0.6667, 0.6667, 0.1652], ["Ga", 0.8333, 1.0, 0.1652], ["Ga", 0.6667, 0.1667, 0.1652], ["Ga", 0.8333, 0.5, 0.1652], ["Ga", 0.0, 0.8333, 0.1652], ["Ga", 1.0, 0.3333, 0.1652], ["N", 0.0, 0.5, 0.1788], ["N", 0.1667, 0.8333, 0.1788], ["N", 0.0, 0.0, 0.1788], ["N", 0.1667, 0.3333, 0.1788], ["N", 0.3333, 0.6667, 0.1788], ["N", 0.3333, 0.1667, 0.1788], ["N", 0.5, 0.5, 0.1788], ["N", 0.6667, 0.8333, 0.1788], ["N", 0.5, 0.0, 0.1788], ["N", 0.6667, 0.3333, 0.1788], ["N", 0.8333, 0.6667, 0.1788], ["N", 0.8333, 0.1667, 0.1788], ["Ga", 0.0, 0.5, 0.2203], ["Ga", 0.1667, 0.8333, 0.2203], ["Ga", 0.0, 0.0, 0.2203], ["Ga", 0.1667, 0.3333, 0.2203], ["Ga", 0.3333, 0.6667, 0.2203], ["Ga", 0.3333, 0.1667, 0.2203], ["Ga", 0.5, 0.5, 0.2203], ["Ga", 0.6667, 0.8333, 0.2203], ["Ga", 0.5, 0.0, 0.2203], ["Ga", 0.6667, 0.3333, 0.2203], ["Ga", 0.8333, 0.6667, 0.2203], ["Ga", 0.8333, 0.1667, 0.2203], ["N", 0.1667, 0.6667, 0.2338], ["N", 0.3333, 1.0, 0.2338], ["N", 0.1667, 0.1667, 0.2338], ["N", 0.3333, 0.5, 0.2338], ["N", 0.5, 0.8333, 0.2338], ["N", 0.5, 0.3333, 0.2338], ["N", 0.6667, 0.6667, 0.2338], ["N", 0.8333, 1.0, 0.2338], ["N", 0.6667, 0.1667, 0.2338], ["N", 0.8333, 0.5, 0.2338], ["N", 0.0, 0.8333, 0.2338], ["N", 1.0, 0.3333, 0.2338], ["H", 0.3333, 1.0, 0.2555], ["H", 0.1667, 0.1667, 0.2555], ["H", 0.3333, 0.5, 0.2555], ["H", 0.5, 0.8333, 0.2555], ["H", 0.6667, 0.6667, 0.2555], ["H", 0.6667, 0.1667, 0.2555], ["H", 0.8333, 0.5, 0.2555], ["H", 0.0, 0.8333, 0.2555], ["H", 1.0, 0.3333, 0.2555], ["O", 0.1751, 0.8188, 0.9621], ["O", 0.0226, 0.1696, 0.7629], ["Nb", 0.7016, 0.8689, 0.8886], ["O", 0.4291, 0.9134, 0.7944], ["O", 0.72, 0.9665, 0.7409], ["O", 0.7833, 0.2699, 0.7743], ["Nb", 0.0541, 0.2011, 0.8015], ["O", 0.5047, 0.97, 0.8551], ["Nb", 0.9898, 0.329, 0.9482], ["O", 0.149, 0.8226, 0.6352], ["O", 0.4908, 0.9898, 0.6332], ["O", 0.8309, 0.0482, 0.8807], ["O", 0.2828, 0.308, 0.7971], ["Nb", 0.8404, 0.4326, 0.662], ["O", 0.5187, 0.5817, 0.8982], ["O", 0.6697, 0.8705, 0.6328], ["O", 0.4102, 0.191, 0.6915], ["O", 0.2059, 0.8101, 0.859], ["O", 0.2775, 0.3852, 0.8685], ["O", 0.5407, 0.8627, 0.9048], ["O", 0.0403, 0.3522, 0.9113], ["O", 0.5857, 0.5711, 0.7781], ["O", 0.9974, 0.0237, 0.9622], ["Nb", 0.0759, 0.8932, 0.8064], ["La", 0.2396, 0.6407, 0.8153], ["O", 0.2018, 0.4975, 0.7076], ["O", 0.9691, 0.6181, 0.678], ["O", 0.7999, 0.5471, 0.8552], ["O", 0.34, 0.9435, 0.911], ["O", 0.9789, 0.938, 0.6325], ["Nb", 0.9968, 0.6641, 0.8654], ["O", 0.8453, 0.5595, 0.7944], ["O", 0.5249, 0.4818, 0.633], ["La", 0.647, 0.1019, 0.8143], ["O", 0.0913, 0.0771, 0.8249], ["O", 0.5029, 0.5207, 0.9586], ["O", 0.3729, 0.6841, 0.633], ["O", 0.8323, 0.6486, 0.6335], ["O", 0.4108, 0.4269, 0.681], ["La", 0.0043, 0.9677, 0.7331], ["O", 0.3679, 0.1956, 0.6341], ["O", 0.4234, 0.578, 0.819], ["O", 0.8691, 0.3056, 0.6804], ["O", 0.3352, 0.1518, 0.958], ["Nb", 0.3942, 0.4867, 0.7801], ["O", 0.8772, 0.1277, 0.818], ["Nb", 0.3747, 0.8425, 0.878], ["Nb", 0.4984, 0.3378, 0.657], ["Nb", 0.8122, 0.4445, 0.7644], ["O", 0.7604, 0.2622, 0.8556], ["O", 0.3601, 0.6752, 0.8617], ["O", 0.5133, 0.694, 0.7184], ["O", 0.9518, 0.4581, 0.6306], ["O", 0.3975, 0.8613, 0.7391], ["O", 0.1636, 0.8759, 0.7405], ["La", 0.1688, 0.6921, 0.7129], ["O", 0.8673, 0.7056, 0.9616], ["O", 0.9654, 0.8677, 0.687], ["O", 0.437, 0.1272, 0.7512], ["O", 0.9747, 0.7968, 0.8394], ["La", 0.707, 0.5639, 0.9289], ["O", 0.1579, 0.3473, 0.963], ["O", 0.365, 0.3985, 0.7412], ["O", 0.978, 0.1181, 0.7051], ["O", 0.5639, 0.2501, 0.8246], ["O", 0.3499, 0.6827, 0.9639], ["Nb", 0.4414, 0.5464, 0.8603], ["O", 0.6537, 0.9339, 0.6826], ["La", 0.7246, 0.6589, 0.8174], ["O", 0.6995, 0.3804, 0.902], ["O", 0.6601, 0.3836, 0.6847], ["La", 0.3321, 0.5156, 0.9285], ["La", 0.8865, 0.048, 0.661], ["O", 0.8273, 0.1748, 0.9614], ["Nb", 0.565, 0.8912, 0.7192], ["O", 0.3876, 0.8111, 0.6855], ["La", 0.9777, 0.2884, 0.8624], ["Nb", 0.6518, 0.3472, 0.8625], ["Nb", 0.4953, 0.8478, 0.6521], ["La", 0.344, 0.2106, 0.8358], ["O", 0.4673, 0.221, 0.8781], ["O", 0.3003, 0.5806, 0.7709], ["O", 0.6575, 0.4, 0.7408], ["Nb", 0.5444, 0.2314, 0.7183], ["O", 0.0461, 0.5332, 0.8556], ["O", 0.6666, 0.3369, 0.6348], ["O", 0.6612, 0.3581, 0.96], ["O", 0.9989, 0.489, 0.9621], ["O", 0.2619, 0.0416, 0.7954], ["La", 0.0322, 0.8973, 0.9332], ["Nb", 0.3712, 0.5064, 0.711], ["O", 0.4851, 0.9783, 0.9607], ["O", 0.9761, 0.6884, 0.9026], ["Nb", 0.3239, 0.8202, 0.9426], ["O", 0.5419, 0.4568, 0.8463], ["O", 0.1481, 0.7793, 0.7931], ["Nb", 0.9848, 0.7858, 0.6536], ["O", 0.652, 0.7606, 0.855], ["O", 0.6248, 0.1209, 0.7148], ["O", 0.936, 0.8655, 0.7823], ["O", 0.2703, 0.6868, 0.9133], ["La", 0.8957, 0.2368, 0.7291], ["O", 0.9643, 0.4993, 0.7403], ["Nb", 0.3256, 0.9464, 0.7672], ["O", 0.9908, 0.2033, 0.6226], ["O", 0.1012, 0.377, 0.8166], ["O", 0.7989, 0.8121, 0.9124], ["La", 0.5132, 0.181, 0.9288]]}, "definitions": "The barrier for holes is the channel's valence edge less the insulator's, and that for electrons is the insulator's conduction edge less the channel's. By our own rule, the glass's valence edge passes over one filled level for every 20 anions, which in oxides usually puts it 0.2 to 0.7 eV under the highest, and with nitrogen can put it further. Its conduction edge passes over up to as many empty levels that are spread over fewer than ten atoms.", "run_times": ["r²SCAN and HSE06 on the channel's crystal (4 atoms): 11 s on 16 vCPUs (Intel Xeon).", "melt, quench and vibrations of the glass with PET-MAD, 6 runs (93 atoms): 1,845 to 2,363 s each on 4 vCPUs (AMD EPYC).", "r²SCAN relaxation of the glass in the DFT code, 6 runs (93 atoms): 279 to 1,120 s each on 16 vCPUs (Intel Xeon).", "levels of the glass in the DFT code, once with HSE06 and twice with dielectric-dependent PBE0, 6 runs (93 atoms): 301 to 709 s each on 16 vCPUs (Intel Xeon).", "melt and quench of the insulator on the channel with PET-MAD, 10 runs (276 atoms): 836 to 1,440 s each on 16 vCPUs (AMD EPYC, Intel Xeon).", "r²SCAN relaxation of the stack in the DFT code, 10 runs (366 atoms): 447 to 1,563 s each on 16 vCPUs (AMD EPYC, Intel Xeon)."]}